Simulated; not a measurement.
{"material": "amorphous Ta₄₈Ti₂₆W₂₆ oxide", "nominal_atomic_percent": {"O": 71.43, "Ta": 13.71, "Ti": 7.43, "W": 7.43}, "how_its_cells_were_made": "The learned potential PET-MAD-S 1.6 cooled 6 melts of about 102 atoms (starting temperature 3600 to 4300 K) at 80 to 95 K/ps, with its pressure corrected to DFT's, to 45% of their starting temperature, and then to 300 K in a few ps. VASP, in r²SCAN+rVV10 without spin, then relaxed each glass's atoms and volume at 0 K. Springs kept the hot anions from pairing. So fast a quench leaves more disorder than a real glass has, and the composition may really crystallise or unmix.", "cell": "Number 3 of 6. One cell's values scatter about the glass's.", "atoms_in_the_cell": {"O": 72, "Ta": 14, "Ti": 8, "W": 7}, "structure": {"method": "A learned potential's quench, last relaxed in r²SCAN+rVV10 by our DFT code.", "cubic_cell_side_angstrom": 11.396, "positions_angstrom": {"O": [[7.98, 9.32, 9.43], [10.73, 9.59, 11.22], [6.6, 4.0, 5.11], [1.69, 9.72, 9.56], [9.33, 11.27, 1.5], [7.12, 5.16, 2.57], [2.83, 4.47, 9.54], [0.72, 6.23, 3.95], [4.4, 5.53, 7.29], [5.23, 7.92, 6.3], [4.8, 1.1, 9.74], [7.06, 1.5, 8.59], [0.58, 0.19, 11.25], [9.17, 0.26, 6.9], [10.17, 2.24, 0.27], [4.06, 4.94, 0.9], [9.65, 8.2, 5.14], [11.22, 4.67, 11.11], [4.53, 0.6, 3.93], [3.54, 6.84, 4.52], [3.9, 11.1, 0.94], [3.55, 0.26, 7.43], [10.48, 9.28, 2.71], [7.19, 1.36, 11.27], [1.84, 5.81, 6.5], [2.74, 4.69, 2.92], [5.98, 9.81, 4.52], [0.1, 5.05, 8.65], [9.82, 0.43, 9.57], [1.92, 6.99, 8.85], [2.07, 3.07, 0.54], [10.63, 9.42, 8.8], [3.03, 9.62, 5.23], [2.47, 2.08, 3.09], [6.4, 7.35, 8.73], [9.5, 4.8, 4.88], [1.55, 1.32, 5.69], [1.49, 9.81, 2.0], [1.68, 3.37, 7.44], [4.24, 8.82, 2.71], [4.2, 8.97, 8.78], [0.85, 3.83, 4.73], [4.12, 2.74, 8.0], [9.09, 5.14, 7.87], [7.4, 6.42, 6.1], [6.38, 0.09, 1.95], [5.63, 1.79, 6.33], [3.67, 3.99, 5.35], [8.47, 10.69, 4.29], [7.95, 7.85, 2.91], [9.43, 3.11, 9.26], [5.81, 10.23, 10.65], [6.42, 6.48, 0.4], [4.15, 6.77, 10.05], [5.5, 4.17, 10.09], [9.83, 5.83, 2.29], [0.69, 0.38, 8.17], [11.33, 3.53, 2.49], [9.87, 6.85, 9.6], [8.7, 7.88, 0.43], [8.61, 5.16, 11.29], [2.95, 8.37, 0.1], [2.3, 1.81, 9.52], [8.63, 2.67, 6.58], [8.22, 2.66, 2.41], [0.28, 0.78, 2.61], [6.54, 4.56, 7.48], [7.18, 1.45, 4.39], [10.34, 1.65, 4.6], [5.21, 3.06, 2.75], [6.09, 10.57, 7.79], [4.43, 2.25, 0.4]], "Ta": [[8.21, 6.31, 1.47], [4.3, 8.63, 4.64], [2.35, 5.42, 4.64], [2.16, 1.46, 7.56], [5.07, 3.62, 6.5], [8.65, 1.51, 1.02], [9.44, 8.52, 10.23], [0.83, 2.04, 4.13], [5.41, 0.51, 0.08], [9.79, 4.92, 9.81], [8.8, 1.59, 8.29], [3.43, 3.22, 1.96], [8.3, 4.64, 6.33], [11.3, 10.73, 1.53]], "Ti": [[3.68, 2.76, 10.03], [6.17, 9.38, 9.08], [8.86, 1.02, 5.3], [3.18, 9.55, 1.49], [10.85, 5.01, 3.62], [6.82, 3.56, 3.32], [0.25, 3.28, 0.72], [5.29, 0.85, 7.86]], "W": [[1.76, 5.06, 8.16], [5.93, 6.55, 7.21], [6.12, 0.07, 3.75], [5.07, 5.6, 11.02], [11.39, 10.84, 9.61], [9.06, 9.01, 3.77], [2.83, 8.31, 9.67]]}}, "density": {"method": "The volume that VASP's r²SCAN+rVV10 gave after the learned potential's quench.", "known_error": "It was 4% from the measured density (root mean square) in 45 oxide glasses and dense films.", "g_per_cm3": 6.01}, "thermal_conductivity": {"method": "Calculated by the harmonic theory of Allen and Feldman, in r²SCAN+rVV10 without spin, by our plane-wave PAW DFT code. That relaxed the cell's atoms again at its volume, to 0.003 eV/Å, and found its force constants by perturbation theory, at 500 eV and Γ. They were interpolated to 4×4×4 wavevectors, with the long-ranged forces of the Born charges. A mode's diffusivity sums its couplings to the others by the heat flux, and we gave that sum's delta function a Gaussian's standard deviation of 1.1 meV, which is four spacings of the lower half of the modes. The modes have Bose–Einstein statistics, and the structure is frozen at every temperature. Anharmonicity, the long free paths of sound waves, any electrons' heat and a film's interfaces are left out.", "known_error": "It usually reads low, and it failed its check on films. For about 55 bulk oxide glasses at room temperature, it gave a median 0.8 of the measured value, and 0.65 to 1.1 for eight in ten. About a quarter of those were measured as diffusivities, which we multiplied by our own heat capacities. For 19 oxide and nitride films the median was 0.8 too, but that range was 0.5 to 1.6, and it predicted the changes between one laboratory's films no better than assuming none. In–Zn and In–Ga–Zn oxides read 0.45 to 0.75, and no oxide of Hf or Zr could be checked. Other temperatures are nearly unchecked, and the cold values can be much lower still, as Si₃N₄'s was at 100 K.", "cautions": ["Some of these results are doubtful; see the notes after them."], "at_300_k_w_per_m_k": 0.635, "along_x_y_and_z_at_300_k_w_per_m_k": [0.689, 0.599, 0.616], "by_temperature_w_per_m_k": {"100 K": 0.353, "150 K": 0.465, "200 K": 0.541, "250 K": 0.595, "300 K": 0.635, "400 K": 0.688, "500 K": 0.719, "600 K": 0.739}, "notes_on_the_results": {"cautions": ["In this cell, some interpolated modes away from Γ are imaginary, and are left out."]}}, "dielectric_response": {"method": "Perturbation theory in r²SCAN+rVV10 by our DFT code, on a shifted 2×2×2 mesh, with the ions' part from the harmonic modes at Γ. One soft mode can dominate that part in a cell.", "known_error": "These weren't themselves checked against measurements. In 356 oxide cells both constants were a median 2% above those of a method in VASP, whose static constant erred by about 25% against measured oxides. That one was 1.6 to 1.8 times too high for five of nine films with much La or Zr, and only 0.4 to 0.6 of the four highest measured constants, those of Nb₂O₅, SrTa₂O₆, LaLuO₃ and a bismuth borate.", "electronic_dielectric_constant": 4.16, "static_dielectric_constant": 17.1, "mean_born_charges_e": {"O": -2.37, "Ta": 6.56, "Ti": 5.0, "W": 5.55}}, "run_times": ["r²SCAN+rVV10 relaxation, perturbation theory with a field and Allen–Feldman sums in our DFT code (101 atoms): 613 s on 16 vCPUs (AMD EPYC)."]}